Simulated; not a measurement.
{"formula": "La18Ni12O41", "space_group": "Cm", "property": "effective masses", "method": {"name": "r²SCAN+U without spin–orbit coupling or phonons, as the bare bands' conductivity masses, averaged over each edge's carriers at 300 K", "program": "The DFT code and BoltzTraP2 26.3.1", "known_error": "We have no test on magnets, whose masses depend strongly on the functional and the U."}, "notes": ["A carrier's mass is the harmonic mean over directions.", "The distance to the next band is the least at one k-point, among the states within 0.1 eV of the edge.", "The moments are held in their order, which a real crystal may have lost at 300 K. Another order, even of nearly the same energy, can halve or double a heavy mass.", "Values are capped at 50 mₑ. A heavier mass is only rough, and the interpolation's noise can make it far too light.", "The calculated cell is nearly 6 copies of a smaller one. That folds the bands, so the next band can be the same one, brought from another wavevector.", "These masses can depend strongly on the U, and with the same U two codes differed by a quarter in one of our tests. Real carriers in such a crystal may hop as small polarons, which are left out.", "The remaining notes are on the crystal's structure and ground state.", "In our tests on oxides of divalent Mn or Ni, the gap in r²SCAN with a U was mostly too narrow, by up to 1.8 eV.", "r²SCAN+U can choose the wrong magnetic order, or give one to a crystal that really has none."], "caution": "Some of these results are doubtful; see the notes after them.", "structure": {"cell": {"a": 12.251, "b": 20.185, "c": 7.794, "beta": 107.66}, "sites": [["La", "2a", 0, 0, 0], ["La", "2a", -0.0031, 0, 0.5209], ["La", "2a", 0.3194, 0, 0.1727], ["La", "2a", 0.318, 0, 0.6722], ["La", "2a", 0.6412, 0, 0.3472], ["La", "2a", 0.6442, 0, 0.8261], ["La", "4b", 0.1455, 0.3193, 0.3294], ["La", "4b", 0.1494, 0.319, 0.8408], ["La", "4b", 0.3108, 0.1802, 0.6582], ["La", "4b", 0.3203, 0.1796, 0.1773], ["La", "4b", 0.4781, 0.3222, -0.0086], ["La", "4b", 0.4856, 0.3227, 0.5083], ["Ni", "4b", 0.1486, 0.0966, 0.3328], ["Ni", "4b", 0.1528, 0.0988, 0.8383], ["Ni", "4b", 0.3137, 0.4, 0.1667], ["Ni", "4b", 0.3125, 0.4046, 0.6674], ["Ni", "4b", 0.4834, 0.0995, 0.5035], ["Ni", "4b", 0.4842, 0.0978, 0.001], ["O", "2a", 0.1472, 0, 0.2785], ["O", "2a", 0.1742, 0, 0.8906], ["O", "2a", 0.4554, 0, 0.9659], ["O", "2a", 0.5027, 0, 0.5323], ["O", "2a", 0.7754, 0, 0.6378], ["O", "4b", 0.0101, 0.2941, 0.0319], ["O", "4b", 0.1297, 0.2054, 0.7909], ["O", "4b", 0.1465, 0.1157, 0.0859], ["O", "4b", 0.1443, 0.3877, 0.5832], ["O", "4b", 0.1527, 0.0819, 0.5848], ["O", "4b", 0.1551, 0.418, 0.0879], ["O", "4b", 0.154, 0.2038, 0.3754], ["O", "4b", 0.3035, 0.2982, 0.1445], ["O", "4b", 0.321, 0.0917, 0.4204], ["O", "4b", 0.3116, 0.4046, 0.4063], ["O", "4b", 0.3167, 0.4141, 0.9296], ["O", "4b", 0.3203, 0.1154, 0.9209], ["O", "4b", 0.3329, 0.2984, 0.6928], ["O", "4b", 0.4626, 0.2084, 0.4705], ["O", "4b", 0.4745, 0.4072, 0.2505], ["O", "4b", 0.4847, 0.0923, 0.2583], ["O", "4b", 0.4808, 0.4155, 0.7484], ["O", "4b", 0.4836, 0.1069, 0.7469]], "relaxed_in": "r²SCAN+U (U = 2.4 eV on Ni)", "starting_structure": "a calculated one from the Materials Project"}, "values": {"electron_mass_mₑ": 1.1, "electron_masses_by_direction_mₑ": {"at 4° from [10−1]": 0.62, "at 23° from the normal to the ab plane": 0.81, "along b": "over 50"}, "electron_density_of_states_mass_mₑ": 3.1, "effective_density_of_conduction_states_at_300_K_per_cm3": 1.3e+20, "distance_to_the_next_conduction_band_of_its_spin_eV": 0.0, "hole_mass_mₑ": 3.0, "hole_masses_by_direction_mₑ": {"at 6° from [101]": 1.1, "at 20° from [10−1]": 8.9, "along b": "over 50"}, "hole_density_of_states_mass_mₑ": 5.5, "effective_density_of_valence_states_at_300_K_per_cm3": 3.2e+20, "distance_to_the_next_valence_band_of_its_spin_eV": 0.0}, "ground_state": {"method": "r²SCAN+U", "program": "dft", "energy_above_hull_meV_per_atom": 17, "magnetic_order": "antiferromagnetic"}, "notes_on_the_results": {"notes": ["Electrons: 0.62 mₑ at 4° from [10−1], 0.81 at 23° from the normal to the ab plane and 7900 along b, with a harmonic mean of 1.05. Their density-of-states mass, with all bands and valleys, is 3.06 mₑ. Two bands of one spin meet at the edge, to within 5 meV.", "Holes: 1.11 mₑ at 6° from [101], 8.86 at 20° from [10−1] and 2600 along b, with a harmonic mean of 2.97. Their density-of-states mass, with all bands and valleys, is 5.46 mₑ. Two bands of one spin meet at the edge, to within 5 meV.", "The gap of these bands, 0.61 eV, is well under HSE06's, 1.47, but HSE06 can overstate the gaps of such compounds, so either may be the nearer.", "The remaining notes are on the crystal's structure and ground state.", "Against the structure on which the magnetic orders were first compared, the lowest one's relaxation shifts atoms by up to 0.09 Å."]}, "run_times": {"this_property": ["r²SCAN+U single point with band energies, 19 runs (142 atoms, 24 k-points, spin-polarised): from 9.8 min (bands at 2 k-points) to 37 min (bands at 64 k-points) on 16 vCPUs, summing to 8.0 h.", "BoltzTraP2, band interpolation and Boltzmann transport (142 atoms, 38 bands, 351 irreducible k-points): 11 s on 4 vCPUs (AMD EPYC).", "Together these used 129 vCPU-hours."]}}